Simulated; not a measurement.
{"formula": "C8H24Cl4N2Pb", "space_group": "Cmc2_1", "property": "Bader charges", "method": {"name": "r²SCAN+rVV10, with Bader's analysis of the density", "program": "our DFT code", "known_error": "In our tests on over 100 crystals, our DFT code's and VASP's mean charges of an element differed by 0.01 e in the median, and by about 0.3 e at most, in perchlorates, where our DFT code's match a calculation with all the electrons."}, "notes": ["Sites are numbered by element in the order of the structure's list, and are given only where an element's atoms differ by 0.05 e or more.", "A Bader charge is not an oxidation state: in a salt it's usually smaller, and in an alloy it also counts how the atoms share the space.", "Our own script averages the atoms' charges, and gives any maximum of the density on a bond between two like atoms of a non-metal or metalloid to those atoms.", "The values leave out spin–orbit coupling.", "The remaining notes are on the crystal's structure and ground state.", "Without spin–orbit coupling, the gap in r²SCAN+rVV10 of a halide of Tl or Pb is typically about 10% too narrow.", "With spin–orbit coupling a gap in r²SCAN+rVV10 is usually too narrow, so it needn't be nearer the real one than the gap without."], "values": {"mean_charges_e": {"N": -1.14, "H": 0.13, "Pb": 1.32, "C": 0.08, "Cl": -0.73}, "charges_of_unlike_sites_e": {"H1": 0.47, "H2": 0.48, "H3": 0.48, "H4": 0.07, "H5": 0.07, "H6": 0.0, "H7": 0.01, "H8": 0.01, "H9": 0.01, "H10": 0.0, "H11": 0.0, "H12": 0.0, "C1": 0.28, "C2": 0.03, "C3": 0.03, "C4": -0.01}, "mean_basin_volumes_Å3": {"N": 12.5, "H": 6.2, "Pb": 24.1, "C": 9.0, "Cl": 34.3}}, "structure": {"cell": {"a": 27.25, "b": 7.938, "c": 7.722}, "sites": [["N", "8b", 0.0874, 0.1628, -0.0041], ["H", "8b", 0.0503, 0.1766, 0.0081], ["H", "8b", 0.0959, 0.1826, 0.8664], ["H", "8b", 0.0959, 0.0393, 0.0276], ["H", "8b", 0.1021, 0.259, 0.2428], ["H", "8b", 0.1011, 0.4108, 0.0745], ["H", "8b", 0.1789, 0.1349, 0.1116], ["H", "8b", 0.1786, 0.2958, 0.9549], ["H", "8b", 0.1867, 0.3482, 0.3462], ["H", "8b", 0.1844, 0.511, 0.1923], ["H", "8b", 0.228, 0.0553, 0.7779], ["H", "8b", 0.2378, 0.0958, 0.5557], ["H", "8b", 0.236, 0.2636, 0.7045], ["Pb", "4a", 0, 0.2629, 0.567], ["C", "8b", 0.1135, 0.2848, 0.1099], ["C", "8b", 0.1684, 0.2664, 0.0888], ["C", "8b", 0.1965, 0.3808, 0.2127], ["C", "8b", 0.2516, 0.3662, 0.1867], ["Cl", "4a", 0, 0.0475, 0.2637], ["Cl", "4a", 0, 0.4169, 0.8975], ["Cl", "8b", 0.1058, 0.2255, 0.5939]], "relaxed_in": "r²SCAN+rVV10", "starting_structure": "a measured one from the Crystallography Open Database"}, "ground_state": {"method": "r²SCAN+rVV10", "program": "our DFT code", "energy_above_hull_meV_per_atom": 46, "magnetic_order": "none"}, "notes_on_the_results": {"notes": ["The basins leave out 3% of the cell, where the density is under 0.001 electrons per bohr³."]}, "run_times": {"this_property": ["Our DFT code, r²SCAN+rVV10 single point with Bader charges (78 atoms, 48 k-points): 43 s on 16 vCPUs (AMD EPYC)."]}}